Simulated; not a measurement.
{"formula": "Ba2Ag2CoO2Se2", "space_group": "I4/mmm", "property": "effective masses", "method": {"name": "r²SCAN without spin–orbit coupling or phonons, as the bare bands' conductivity masses, averaged over each edge's carriers at 300 K", "program": "The DFT code and BoltzTraP2 26.3.1", "known_error": "We have no test on magnets, whose masses depend strongly on the functional."}, "notes": ["A carrier's mass is the harmonic mean over directions.", "The distance to the next band is the least at one k-point, among the states within 0.1 eV of the edge.", "The masses are averaged over magnetic domains.", "The moments are held in their order, which a real crystal may have lost at 300 K. Another order, even of nearly the same energy, can halve or double a heavy mass.", "The remaining notes are on the crystal's structure and ground state.", "r²SCAN can choose the wrong magnetic order, or give one to a crystal that really has none."], "caution": "The crystal's structure or ground state is in some doubt; see the notes after the results.", "structure": {"cell": {"a": 4.169, "c": 20.763}, "sites": [["Ag", "4d", 0, 0.5, 0.25], ["Ba", "4e", 0, 0, 0.4133], ["Co", "2a", 0, 0, 0], ["O", "4c", 0, 0.5, 0], ["Se", "4e", 0, 0, 0.1625]], "relaxed_in": "r²SCAN", "starting_structure": "a measured one from the Crystallography Open Database"}, "values": {"electron_mass_mₑ": 0.63, "electron_masses_by_direction_mₑ": {"in the ab plane": 0.71, "along c": 0.52}, "electron_density_of_states_mass_mₑ": 0.53, "effective_density_of_conduction_states_at_300_K_per_cm3": 9.7e+18, "distance_to_the_next_conduction_band_of_its_spin_eV": 0.5, "hole_mass_mₑ": 0.9, "hole_masses_by_direction_mₑ": {"in the ab plane": 0.66, "along c": 3.5}, "hole_density_of_states_mass_mₑ": 1.5, "effective_density_of_valence_states_at_300_K_per_cm3": 4.7e+19, "distance_to_the_next_valence_band_of_its_spin_eV": 0.0}, "ground_state": {"method": "r²SCAN", "program": "dft", "energy_above_hull_meV_per_atom": 60, "magnetic_order": "antiferromagnetic"}, "notes_on_the_results": {"notes": ["The magnetic cell is twice as large as the crystal's primitive cell. That folds the bands, so the next band can be the same one, brought from another wavevector.", "The remaining notes are on the crystal's structure and ground state.", "In its magnetic order, a distortion strains the crystal by up to 0.6%, which is averaged out in the structure that is given.", "Without a U, the gap in r²SCAN of a compound with moments on an open d shell can be several times too narrow."]}, "run_times": {"this_property": ["r²SCAN single point with band energies, 6 runs (18 atoms, 120 k-points, spin-polarised): from 51 s (bands at 37 k-points) to 1.7 min (bands at 320 k-points) on 16 vCPUs, summing to 8.6 min.", "BoltzTraP2, band interpolation and Boltzmann transport (18 atoms, 12 bands, 662 irreducible k-points): 17 s on 4 vCPUs (AMD EPYC).", "Together these used 2.3 vCPU-hours."]}}